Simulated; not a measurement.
{"formula": "Ca3C3Te", "space_group": "P-6m2", "property": "spin–orbit splittings at the band edges", "method": {"name": "r²SCAN with spin–orbit coupling", "program": "dft", "known_error": "In our tests on 11 semiconductors with no atom heavier than tellurium, r²SCAN's split-off energies were typically 5% under the measured ones (in Carrier and Wei, arXiv:cond-mat/0403409), while its gaps are usually too narrow, and its spin splittings have had only one test against measurement (Sakano et al., arXiv:1205.3005)."}, "notes": ["The bands, and so the gap, were made self-consistent with spin–orbit coupling, with no atom moved.", "The remaining notes are on the crystal's structure and ground state.", "With spin–orbit coupling a gap in r²SCAN is usually too narrow, so it needn't be nearer the real one than the gap without."], "caution": "The crystal's structure or ground state is in some doubt; see the notes after the results.", "structure": {"cell": {"a": 4.157, "c": 9.571}, "sites": [["Ca", "1a", 0, 0, 0], ["Ca", "2h", "1/3", "2/3", 0.2929], ["C", "1e", "2/3", "1/3", 0], ["C", "2i", "2/3", "1/3", 0.1391], ["Te", "1b", 0, 0, 0.5]], "relaxed_in": "r²SCAN", "starting_structure": "a calculated one from the Open Quantum Materials Database"}, "values": {"r²SCAN_gap_without_the_coupling_eV": 1.02, "r²SCAN_gap_with_the_coupling_eV": 0.84, "valence_top_at": "A", "conduction_bottom_at": "M", "valence_spin_splitting_meV": 0, "valence_spin_splitting_coefficient_α_eV_Å": "under 0.05", "conduction_spin_splitting_meV": 0, "conduction_spin_splitting_coefficient_α_eV_Å": "under 0.05"}, "ground_state": {"method": "r²SCAN", "program": "dft", "energy_above_hull_meV_per_atom": 116, "magnetic_order": "none"}, "notes_on_the_results": {"notes": ["Without the coupling, neither edge is a threefold level that lies clear of the other bands, so no split-off energy is given.", "Spins at the valence edge: the band's two branches lie within 1 meV of each other. Near A they have no splitting that is linear in k, or one with a coefficient under 0.05 eV Å.", "Spins at the conduction edge: the band's two branches lie within 1 meV of each other. Near M they have no splitting that is linear in k, or one with a coefficient under 0.05 eV Å. The fit gives about 0.047, which is too small to be resolved here.", "The remaining notes are on the crystal's structure and ground state.", "Without spin–orbit coupling, a narrow gap in r²SCAN of a compound of Sb, Te, Hg or Tl can be too wide as well as too narrow."]}, "run_times": {"this_property": ["r²SCAN+SOC single point with band energies (7 atoms, 108 k-points, with a search for the band edges over many further k-points): 9 s on 16 vCPUs (AMD EPYC)."]}}